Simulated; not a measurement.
{"material": "amorphous In₅₇Al₃₀Zr₁₃ oxide", "nominal_atomic_percent": {"Al": 11.7, "In": 22.22, "O": 61.01, "Zr": 5.07}, "how_its_cells_were_made": "The learned potential PET-MAD-S 1.6 cooled 6 melts of about 100 atoms (starting temperature 3400 to 3600 K) at 75 to 80 K/ps, with its pressure corrected to DFT's, to 45% of their starting temperature, and then to 300 K in a few ps. VASP, in r²SCAN+rVV10 without spin, then relaxed each glass's atoms and volume at 0 K. Springs kept the hot anions from pairing. So fast a quench leaves more disorder than a real glass has, and the composition may really crystallise or unmix.", "cell": "Number 5 of 6. One cell's values scatter about the glass's.", "atoms_in_the_cell": {"Al": 12, "In": 22, "O": 61, "Zr": 5}, "structure": {"method": "A learned potential's quench, last relaxed in r²SCAN+rVV10 by our DFT code.", "cubic_cell_side_angstrom": 10.764, "positions_angstrom": {"Al": [[6.6, 4.29, 6.13], [1.76, 5.71, 1.34], [9.56, 6.65, 0.38], [10.54, 9.79, 10.58], [7.8, 9.82, 8.76], [2.81, 6.91, 4.15], [8.21, 1.77, 5.18], [6.25, 10.42, 6.3], [4.5, 2.16, 0.71], [7.68, 5.77, 3.33], [9.69, 3.3, 2.79], [4.67, 2.2, 5.25]], "In": [[9.7, 3.44, 7.51], [9.63, 7.33, 8.17], [4.81, 4.53, 3.0], [10.52, 3.63, 10.71], [5.9, 6.96, 8.66], [10.74, 10.72, 7.62], [7.75, 9.1, 1.3], [3.35, 4.71, 9.86], [2.28, 1.49, 9.5], [10.37, 0.53, 2.68], [2.1, 2.72, 2.68], [0.79, 8.28, 5.91], [10.51, 5.29, 5.1], [3.28, 9.9, 5.11], [0.13, 8.06, 2.88], [5.09, 9.92, 10.25], [2.64, 10.28, 1.99], [5.46, 1.92, 8.39], [5.92, 0.66, 3.05], [4.57, 7.18, 1.01], [2.4, 8.35, 9.4], [8.25, 1.44, 10.54]], "O": [[5.34, 3.17, 6.69], [2.67, 6.54, 0.04], [0.18, 2.48, 1.69], [3.44, 9.02, 0.53], [1.24, 10.25, 9.63], [9.93, 9.71, 3.86], [10.01, 7.33, 4.72], [9.15, 4.86, 3.46], [2.85, 1.44, 1.01], [1.47, 10.32, 6.11], [3.84, 7.89, 5.43], [6.17, 8.19, 0.34], [4.16, 2.82, 9.85], [2.89, 4.4, 1.64], [4.36, 6.77, 3.01], [8.61, 3.3, 1.13], [6.75, 5.62, 1.88], [8.04, 3.3, 6.2], [7.2, 10.34, 10.33], [9.52, 5.56, 7.1], [7.35, 7.3, 4.11], [9.41, 10.41, 9.14], [6.88, 2.79, 9.67], [9.6, 9.02, 6.72], [4.07, 0.44, 8.97], [6.45, 4.96, 4.46], [1.0, 7.81, 7.97], [1.94, 8.61, 3.98], [6.23, 5.9, 6.85], [9.07, 7.5, 1.84], [4.1, 2.56, 3.53], [0.12, 5.53, 0.76], [5.49, 0.75, 1.01], [4.73, 0.47, 5.9], [8.49, 5.65, 10.18], [8.98, 1.89, 3.58], [5.51, 3.44, 1.36], [4.42, 8.37, 8.82], [5.35, 5.62, 10.2], [1.24, 1.6, 7.71], [7.65, 8.09, 8.54], [0.75, 3.89, 6.52], [6.69, 0.15, 7.91], [6.41, 2.02, 4.54], [7.28, 9.86, 3.11], [2.97, 2.67, 5.82], [9.65, 2.45, 9.28], [1.63, 6.29, 5.5], [9.35, 10.75, 0.91], [0.72, 9.59, 1.46], [10.12, 8.04, 10.21], [9.88, 1.55, 6.19], [4.21, 10.25, 3.3], [3.87, 5.33, 4.86], [6.38, 8.72, 5.96], [0.51, 3.45, 4.03], [1.59, 3.53, 9.81], [3.44, 5.44, 7.97], [1.54, 6.46, 2.85], [7.77, 0.07, 5.52], [1.52, 0.9, 3.68]], "Zr": [[5.59, 6.97, 5.18], [2.69, 4.7, 6.39], [8.38, 8.95, 4.84], [1.1, 1.89, 5.63], [6.99, 4.45, 0.24]]}}, "density": {"method": "The volume that VASP's r²SCAN+rVV10 gave after the learned potential's quench.", "known_error": "It was 4% from the measured density (root mean square) in 45 oxide glasses and dense films.", "g_per_cm3": 5.7}, "thermal_conductivity": {"method": "Calculated by the harmonic theory of Allen and Feldman, in r²SCAN+rVV10 without spin, by our plane-wave PAW DFT code. That relaxed the cell's atoms again at its volume, to 0.003 eV/Å, and found its force constants by perturbation theory, at 500 eV and Γ. They were interpolated to 4×4×4 wavevectors, with the long-ranged forces of the Born charges. A mode's diffusivity sums its couplings to the others by the heat flux, and we gave that sum's delta function a Gaussian's standard deviation of 1.2 meV, which is four spacings of the lower half of the modes. The modes have Bose–Einstein statistics, and the structure is frozen at every temperature. Anharmonicity, the long free paths of sound waves, any electrons' heat and a film's interfaces are left out.", "known_error": "It usually reads low, and it failed its check on films. For about 55 bulk oxide glasses at room temperature, it gave a median 0.8 of the measured value, and 0.65 to 1.1 for eight in ten. About a quarter of those were measured as diffusivities, which we multiplied by our own heat capacities. For 19 oxide and nitride films the median was 0.8 too, but that range was 0.5 to 1.6, and it predicted the changes between one laboratory's films no better than assuming none. In–Zn and In–Ga–Zn oxides read 0.45 to 0.75, and no oxide of Hf or Zr could be checked. Other temperatures are nearly unchecked, and the cold values can be much lower still, as Si₃N₄'s was at 100 K.", "at_300_k_w_per_m_k": 0.826, "along_x_y_and_z_at_300_k_w_per_m_k": [0.863, 0.844, 0.77], "by_temperature_w_per_m_k": {"100 K": 0.411, "150 K": 0.57, "200 K": 0.685, "250 K": 0.767, "300 K": 0.826, "400 K": 0.898, "500 K": 0.938, "600 K": 0.962}}, "dielectric_response": {"method": "Perturbation theory in r²SCAN+rVV10 by our DFT code, on a shifted 2×2×2 mesh, with the ions' part from the harmonic modes at Γ. One soft mode can dominate that part in a cell.", "known_error": "These weren't themselves checked against measurements. In 356 oxide cells both constants were a median 2% above those of a method in VASP, whose static constant erred by about 25% against measured oxides. That one was 1.6 to 1.8 times too high for five of nine films with much La or Zr, and only 0.4 to 0.6 of the four highest measured constants, those of Nb₂O₅, SrTa₂O₆, LaLuO₃ and a bismuth borate.", "electronic_dielectric_constant": 3.99, "static_dielectric_constant": 16.3, "mean_born_charges_e": {"Al": 2.86, "In": 3.26, "O": -2.14, "Zr": 4.84}}, "run_times": ["r²SCAN+rVV10 relaxation, perturbation theory with a field and Allen–Feldman sums in our DFT code (100 atoms): 479 s on 16 vCPUs (AMD EPYC)."]}